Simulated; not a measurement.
{"formula": "C15H12CdN4O4", "space_group": "P-1", "property": "orbital make-up of the electronic states", "method": {"name": "r²SCAN+rVV10, with Löwdin's projections of the states", "program": "our DFT code", "known_error": "In our tests on 61 crystals, our DFT code and VASP agreed within 0.05 eV on a centre and 1 point on a share nine times in ten, but another choice of orbitals often changes a share by 10 to 60% of itself, and typically moves a centre by 0.1 eV, or by 0.3 for an early metal's d and 0.7 for a metal's p."}, "notes": ["Our DFT code projects the states on free atoms' orbitals, made orthogonal by Löwdin's method, and our own script averages over energy, so counts and shares are approximate.", "A shell's centre is the mean energy of the middle 80% of its filled states, over all its element's atoms, and its marks are the means around their 10% and 90% points. Its count includes its share of the bonds, so a formally empty shell has one too.", "What a shell has below the lowest energy that is counted, as in the 2s bands of N, O and F, is left out, so its count can be short.", "In our tests against measurement (in arXiv:1505.05245 and arXiv:2007.11150), r²SCAN put the d states of Zn and Cd 1.6 to 3.2 eV too high.", "Energies are from the valence-band top, and states are counted down to −12 eV, or −17 for Cd 4d. A shell may have gaps between its marks, so its centre is a mean and needn't be a level. Weight in a distant band can pull a mark far out, and the centre too.", "The shares of the highest filled and the lowest empty state are means over any states that are degenerate with them. Those within 0.3 eV can differ, since a flatter band nearby can outweigh that state.", "The rest of the states lies in shells that aren't named, such as most elements' outer s, or in no orbital, as between the atoms. Most metals' empty p shells aren't projected on, so their neighbours' counts and shares take in part of that weight.", "The remaining notes are on the crystal's structure and ground state.", "The gap in r²SCAN+rVV10 is typically 20 to 30% too narrow, by our tests."], "caution": "The crystal's structure or ground state is in some doubt; see the notes after the results.", "values": {"filled_shells": {"Cd 4d": {"electrons_per_atom": 10.0, "centre_eV": -6.07, "lower_mark_eV": -6.9, "upper_mark_eV": -4.3}, "C 2p": {"electrons_per_atom": 2.7, "centre_eV": -4.86, "lower_mark_eV": -9.5, "upper_mark_eV": -0.6}, "O 2p": {"electrons_per_atom": 4.8, "centre_eV": -2.73, "lower_mark_eV": -6.8, "upper_mark_eV": -0.4}, "N 2p": {"electrons_per_atom": 3.4, "centre_eV": -4.75, "lower_mark_eV": -9.9, "upper_mark_eV": -1.4}, "H 1s": {"electrons_per_atom": 0.7, "centre_eV": -6.13, "lower_mark_eV": -9.6, "upper_mark_eV": -3.3}}, "shares_within_0.3_eV_of_the_valence_band_top_percent": {"C 2p": 53, "O 2p": 39, "N 2p": 4, "Cd 4d": 2, "the rest": 2}, "shares_within_0.3_eV_of_the_conduction_band_bottom_percent": {"C 2p": 74, "O 2p": 20, "N 2p": 1, "the rest": 5}, "shares_of_the_highest_filled_state_percent": {"C 2p": 73, "O 2p": 21, "N 2p": 5, "the rest": 1}, "shares_of_the_lowest_empty_state_percent": {"C 2p": 75, "O 2p": 20, "the rest": 5}}, "structure": {"cell": {"a": 7.756, "b": 9.366, "c": 10.829, "alpha": 101.54, "beta": 104.4, "gamma": 104.11}, "sites": [["Cd", "2i", 0.2189, 0.3363, 0.3532], ["C", "2i", 0.0704, 0.4279, 0.8331], ["C", "2i", 0.1354, 0.1947, 0.7135], ["C", "2i", 0.1306, 0.8439, 0.8114], ["C", "2i", 0.1426, 0.347, 0.0404], ["C", "2i", 0.1619, 0.3925, 0.6297], ["C", "2i", 0.1783, 0.1613, 0.5984], ["C", "2i", 0.3218, 0.9257, 0.9087], ["C", "2i", 0.3365, 0.5657, 0.0462], ["C", "2i", 0.348, 0.0454, 0.0186], ["C", "2i", 0.3843, 0.5357, 0.1664], ["C", "2i", 0.3639, 0.891, 0.3917], ["C", "2i", 0.3815, 0.6827, 0.5045], ["C", "2i", 0.4219, 0.0417, 0.3878], ["C", "2i", 0.4407, 0.8474, 0.5035], ["C", "2i", 0.4747, 0.8801, 0.8907], ["O", "2i", -0.0014, 0.8999, 0.8149], ["O", "2i", 0.1074, 0.7174, 0.7305], ["O", "2i", 0.2409, 0.5918, 0.4112], ["O", "2i", 0.4751, 0.6433, 0.5976], ["N", "2i", 0.1271, 0.3426, 0.7322], ["N", "2i", 0.1819, 0.4443, 0.9668], ["N", "2i", 0.1945, 0.2857, 0.547], ["N", "2i", 0.2625, 0.399, 0.1614], ["H", "2i", 0.0268, 0.2419, 0.0024], ["H", "2i", 0.0754, 0.6281, 0.1777], ["H", "2i", 0.0833, 0.5407, 0.8172], ["H", "2i", 0.1072, 0.1265, 0.7799], ["H", "2i", 0.1625, 0.5051, 0.6206], ["H", "2i", 0.1977, 0.057, 0.5496], ["H", "2i", 0.228, 0.0776, 0.0335], ["H", "2i", 0.259, 0.8046, 0.3073], ["H", "2i", 0.3602, 0.0736, 0.3004], ["H", "2i", 0.3957, 0.6592, 0.0099], ["H", "2i", 0.4534, 0.787, 0.8051], ["H", "2i", 0.4952, 0.6039, 0.2563]], "relaxed_in": "r²SCAN+rVV10", "starting_structure": "a measured one from the Crystallography Open Database"}, "ground_state": {"method": "r²SCAN+rVV10", "program": "our DFT code", "energy_above_hull_meV_per_atom": 195, "magnetic_order": "none"}, "notes_on_the_results": {"notes": ["The remaining notes are on the crystal's structure and ground state.", "Its volume ends 6% smaller than in the measured structure from which it began."]}, "run_times": {"this_property": ["Our DFT code, r²SCAN+rVV10 single point with density of states (72 atoms, 36 k-points, 336-point k-mesh for the density of states): 3.9 min on 16 vCPUs (AMD EPYC)."]}}